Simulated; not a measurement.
{"formula": "AuZrTe2", "space_group": "Amm2", "property": "plasma frequency and Fermi velocity", "method": {"name": "r²SCAN+rVV10", "program": "The DFT code and BoltzTraP2 26.3.1", "known_error": "In our tests on 28 metals, its plasma frequencies missed the measured ones by 13% in the median and were mostly too high, most of all in the magnets Fe and FeSn, at 1.7 and 2.6 times the measured."}, "notes": ["BoltzTraP2 interpolated the bands from 342 irreducible k-points. The sums over the Fermi surface are at 300 K, without spin–orbit coupling. The plasma frequency is Drude's, unscreened. All electrons are taken to have one mean free path λ, which isn't calculated. Correlations that make electrons heavier are left out."], "values": {"plasma_frequency_eV": 4.46, "rms_fermi_velocity_1e5_m_per_s": 7.8, "resistivity_times_mean_free_path_1e-16_ohm_m2": 20.1, "lowest_plasma_frequency_eV": 1.46, "highest_plasma_frequency_eV": 5.53, "resistivity_times_mean_free_path_along_best_axis_1e-16_ohm_m2": 12.9, "resistivity_times_mean_free_path_along_worst_axis_1e-16_ohm_m2": 124}, "structure": {"cell": {"a": 4.083, "b": 3.96, "c": 12.057}, "sites": [["Au", "2a", 0, 0, 0], ["Zr", "2b", 0.5, 0, 0.1693], ["Te", "2a", 0, 0, 0.76], ["Te", "2b", 0.5, 0, 0.4848]], "relaxed_in": "r²SCAN+rVV10", "starting_structure": "a calculated one from the Alexandria database"}, "ground_state": {"method": "r²SCAN+rVV10", "program": "dft", "energy_above_hull_meV_per_atom": 88, "magnetic_order": "none"}, "notes_on_the_results": {"notes": ["The plasma frequency is 5.53 eV along b, 5.19 along a and 1.46 along c, with a root mean square of 4.46. On their own k-mesh, these sums have 0.30 states per eV and atom at the Fermi level.", "The resistivity times λ is 12.9 × 10⁻¹⁶ Ω m² along b, 15.7 along a and 124 along c, with a harmonic mean of 20.1."]}, "run_times": {"this_property": ["r²SCAN+rVV10 single point with band energies (4 atoms, 480 k-points, bands at 136 k-points): 18 s on 4 vCPUs (AMD EPYC).", "r²SCAN+rVV10 single point with band energies, 2 runs (4 atoms, 480 k-points): 9 s (bands at 342 k-points) and 13 s (bands at 320 k-points) on 16 vCPUs (AMD EPYC).", "BoltzTraP2, band interpolation and Boltzmann transport, 2 runs (4 atoms, 3 bands): 7 s (136 irreducible k-points) and 7 s (342 irreducible k-points) on 4 vCPUs (AMD EPYC).", "Together these used 8.0 vCPU-minutes."]}}